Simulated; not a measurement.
{"formula": "KMo3O9", "space_group": "C2/m", "property": "relaxed structure and ground state", "method": {"name": "AM05", "program": "VASP 6.6.1", "in_general": "The crystal is relaxed with density functional theory in VASP, a plane-wave PAW code, using AM05, a GGA functional, with spin. DFT starts from a learned potential's guess (PET-MAD or PET-OMat) where that lies near the starting structure, and from the starting structure too where the guess goes far. A few collinear magnetic orders are tried wherever a moment survives, and the relaxation keeps the starting symmetry unless such an order lowers it. All this is at 0 K, for perfectly ordered crystals, without zero-point energy, spin–orbit coupling, a Hubbard U or long-range dispersion forces. VASP gives the energies, forces and stresses, and our own optimiser moves the atoms and the cell, with the stress corrected for the finite cutoff."}, "values": {"volume_Å3_per_atom": 14.61, "density_g_per_cm3": 4.12, "band_gap_eV": 0.74, "least_direct_gap_eV": 0.76, "magnetic_order": "none"}, "structure": {"cell": {"a": 15.499, "b": 7.661, "c": 6.403, "beta": 92.06}, "sites": [["K", "4i", 0.2067, 0, 0.8437], ["Mo", "4i", 0.3849, 0, 0.3675], ["Mo", "8j", 0.0549, 0.2398, 0.2655], ["O", "4g", 0, 0.2415, 0], ["O", "4i", 0.0358, 0, 0.2933], ["O", "4i", 0.2895, 0, 0.4923], ["O", "4i", 0.356, 0, 0.1083], ["O", "4i", 0.4638, 0, 0.6952], ["O", "8j", 0.0775, 0.2629, 0.5845], ["O", "8j", 0.1593, 0.2363, 0.1984]], "relaxed_in": "AM05", "starting_structure": "a measured one from the Crystallography Open Database", "before_relaxation": {"space_group": "C2/m", "cell": {"a": 14.299, "b": 7.737, "c": 6.394, "beta": 92.62}, "sites": [["K", "4i", 0.183, 0, 0.8351], ["Mo", "4i", 0.377, 0, 0.3594], ["Mo", "8j", 0.0601, 0.2396, 0.269], ["O", "4g", 0, 0.2415, 0], ["O", "4i", 0.0401, 0, 0.2951], ["O", "4i", 0.2739, 0, 0.4824], ["O", "4i", 0.3473, 0, 0.0967], ["O", "4i", 0.4615, 0, 0.6897], ["O", "8j", 0.0835, 0.2622, 0.5911], ["O", "8j", 0.1726, 0.2412, 0.2037]]}}, "measured": ["Measured at an unlisted temperature: a = 14.299 Å, b = 7.737 Å, c = 6.394 Å and β = 92.62° (Zeitschrift für Naturforschung B 32, 365, 1977; COD 7221173). The relaxed volume is 7.5% larger. In the measured cell, the relaxed fractional coordinates put the farthest atom 0.34 Å from its measured place."], "notes_on_the_results": {"notes": ["Relaxed KMo₃O₉: space group C2/m, 26 atoms in the primitive cell, 14.61 Å³ per atom, 4.12 g/cm³", "Neighbours: K has 8 O at 2.63 to 3.25 Å [3 more O at 3.83 to 3.86 Å]. Mo1 has 6 O (2 at 1.70, 2 at 1.93 and 2 at 2.39 Å, the nearest two 105° apart) [MoO₆ octahedron, uneven bonds, angles 71 to 105°]. Mo2 has 6 O at 1.69 to 2.30 Å [MoO₆ octahedron, uneven bonds, angles 73 to 101°]. O1 and O2 have 2 Mo at 1.87 Å (158 to 179° apart). O3 and O4 have 1 Mo at 1.70 Å and 1 K at 2.63 to 2.82 Å. O5 has 4 Mo (2 at 2.03 and 2 at 2.39 Å, the nearest two 158° apart). O6 has 3 Mo (1 at 1.93, 1 at 2.07 and 1 at 2.30 Å) and 1 K at 3.25 Å. O7 has 1 Mo at 1.69 Å and 2 K at 2.92 and 3.02 Å. The shortest Mo–Mo distance is 3.20 Å.", "Elemental O couldn't be calculated in AM05, so there is no formation energy.", "Magnetism: no moments. No lower state came from starting with parallel or opposed spins.", "Band gap (AM05): 0.74 eV, indirect, from the zone-boundary point k = (0.5, 0.5, 0) to a point near k = (0, 0.5, 0.29). The least direct gap is 0.76 eV, at the zone-boundary point k = (0.5, 0.5, 0). Here k is in the reciprocal axes of the conventional cell."]}, "run_times": {"this_calculation": ["The learned potential PET-MAD, first guess at the structure, which DFT may not use (26 atoms): 11 s on 4 vCPUs (Intel Xeon).", "VASP, AM05 single point, 4 runs (26 atoms): from 51 s (18 k-points, light settings) to 2.9 min (60 k-points) on 32 vCPUs, summing to 6.1 min.", "The learned potential PET-OMat, finite-difference Hessian to precondition DFT's relaxation, 2 runs (26 atoms): 10 to 13 s each on 4 vCPUs.", "VASP, AM05 relaxation, 2 runs (26 atoms, 18 k-points): 2.4 min (3 steps) and 6.6 min (7 steps) on 32 vCPUs.", "VASP, AM05 single point with band energies (26 atoms, 60 k-points, bands at 171 k-points): 13 min on 32 vCPUs (AMD EPYC).", "Together these used 15 vCPU-hours."]}}